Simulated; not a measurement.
{"formula": "Nb2FeNiSn2", "space_group": "I-42d", "property": "electronic permittivity and Born charges", "method": {"name": "HSE06 perturbation theory, with the ions held, on the structure from r²SCAN", "program": "dft", "known_error": "In our tests of HSE06 on 19 crystals without moments, the electronic permittivity was typically 2% from the measured one, and at worst 35% too low."}, "notes": ["The indices and the reflectance, at normal incidence, hold well below the gap and above the vibrations, and the polarisability is by Clausius and Mossotti's relation. A single permittivity is a mean over directions, and the single index and the reflectance follow from the mean electronic permittivity. The principal indices are listed lowest first, and the birefringence is their spread.", "Tensors have x along a and y in the plane of a and b, and a Born tensor is that of the atom at its site's listed position, with a row for each direction of the field.", "The structure's stability wasn't tested in HSE06.", "The values leave out spin–orbit coupling.", "The remaining notes are on the crystal's structure and ground state.", "In an intermetallic compound, boride, carbide or silicide of a transition metal, the gap in r²SCAN can be too wide as well as too narrow."], "caution": "Some of these results are doubtful; see the notes after them.", "values": {"electronic_permittivity": 22.8, "refractive_index": 4.78, "principal_refractive_indices": [4.762, 4.762, 4.808], "birefringence": 0.046, "reflectance_below_the_gap": 0.427, "electronic_polarisability_Å3_per_formula_unit": 22.1, "electronic_permittivity_tensor": [[22.7, 0, 0], [0, 22.7, 0], [0, 0, 23.1]], "born_charges_e": [{"site": "Nb", "mean": 4.41, "tensor": [[4.17, 0, 0], [0, 4.59, 0.94], [0, 1.12, 4.48]]}, {"site": "Fe", "mean": -7.58, "tensor": [[-7.48, 0.13, 0], [-0.13, -7.48, 0], [0, 0, -7.77]]}, {"site": "Ni", "mean": -4.42, "tensor": [[-4.43, 0.04, 0], [-0.04, -4.43, 0], [0, 0, -4.41]]}, {"site": "Sn", "mean": 1.59, "tensor": [[1.6, 0, 0], [0, 1.56, -0.03], [0, 0.24, 1.61]]}]}, "structure": {"cell": {"a": 5.955, "c": 11.897}, "sites": [["Nb", "8d", 0.2378, 0.25, 0.125], ["Fe", "4a", 0, 0, 0], ["Ni", "4b", 0, 0, 0.5], ["Sn", "8d", 0.745, 0.25, 0.125]], "relaxed_in": "r²SCAN", "starting_structure": "a calculated one from the Open Quantum Materials Database"}, "ground_state": {"method": "r²SCAN", "program": "dft", "energy_above_hull_meV_per_atom": 0, "magnetic_order": "none"}, "notes_on_the_results": {"notes": ["Where the gap without exact exchange is narrow or closed, as it is here, HSE06's electronic permittivity can be far off."]}, "run_times": {"this_property": ["HSE06 single point (12 atoms, 36 k-points): 24 s on 16 vCPUs (AMD EPYC).", "HSE06 DFPT permittivity and Born charges with their ground state (12 atoms, 36 k-points, further k-points of its own for the field's response): 4.2 min on 16 vCPUs (AMD EPYC).", "Together these used 74 vCPU-minutes."]}}